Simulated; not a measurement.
{"formula": "NaTlFe2Cl8", "space_group": "C2/m", "property": "Bader charges", "method": {"name": "r²SCAN+U+rVV10 (U = 2.5 eV on Fe), with Bader's analysis of the density", "program": "our DFT code", "known_error": "In our tests on over 100 crystals, our DFT code's and VASP's mean charges of an element differed by 0.01 e in the median, and by about 0.3 e at most, in perchlorates, where our DFT code's match a calculation with all the electrons."}, "notes": ["A Bader charge is not an oxidation state: in a salt it's usually smaller, and in an alloy it also counts how the atoms share the space.", "Our own script averages the atoms' charges, and gives any maximum of the density on a bond between two like atoms of a non-metal or metalloid to those atoms.", "The values leave out spin–orbit coupling.", "The remaining notes are on the crystal's structure and ground state.", "In our tests on five chlorides and bromides, the gap in r²SCAN with a U was up to 1.5 eV too narrow.", "r²SCAN+U+rVV10 can choose the wrong magnetic order, or give one to a crystal that really has none."], "values": {"mean_charges_e": {"Na": 0.89, "Tl": 0.81, "Fe": 1.62, "Cl": -0.62}, "mean_basin_volumes_Å3": {"Na": 9.2, "Tl": 33.2, "Fe": 11.2, "Cl": 33.0}}, "structure": {"cell": {"a": 10.137, "b": 7.298, "c": 9.294, "beta": 97.72}, "sites": [["Na", "2a", 0, 0, 0], ["Tl", "2c", 0, 0, 0.5], ["Fe", "4i", 0.4045, 0, 0.226], ["Cl", "4i", 0.2703, 0, 0.0202], ["Cl", "4i", 0.3132, 0, 0.4279], ["Cl", "8j", -0.033, 0.2525, 0.7727]], "relaxed_in": "r²SCAN+U+rVV10 (U = 2.5 eV on Fe)", "starting_structure": "a calculated one from the Alexandria database"}, "ground_state": {"method": "r²SCAN+U+rVV10", "program": "our DFT code", "energy_above_hull_meV_per_atom": 25, "magnetic_order": "antiferromagnetic"}, "notes_on_the_results": {"notes": ["The basins leave out 3% of the cell, where the density is under 0.001 electrons per bohr³."]}, "run_times": {"this_property": ["Our DFT code, r²SCAN+U+rVV10 single point with Bader charges (24 atoms, 64 k-points, spin-polarised): 98 s on 16 vCPUs (Intel Xeon)."]}}